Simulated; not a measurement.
{"formula": "CoNi2Sb6", "space_group": "P-31m", "property": "electric field gradients and quadrupole couplings", "method": {"name": "r²SCAN", "program": "our DFT code", "known_error": "In our tests on 74 crystals, 83 quadrupole couplings of various elements lay typically 10% from the measured ones, and within 25% four times in five, though small ones can be far off."}, "notes": ["The gradients are for atoms at rest. Vzz is the tensor's principal value of largest size. A coupling is the size of eQVzz/h, for the isotope's tabulated quadrupole moment Q (Stone, IAEA, INDC(NDS)-0833, 2021).", "Spin–orbit coupling is left out, which can move the gradients at and beside Sb. In our tests it moved some heavy elements' by next to nothing, and Bi's in Bi₂Se₃ by over half.", "The gradient at Ni is less sure than the known error says. In our repeats of gradients over 0.3 × 10²¹ V/m² that passed our other checks, our DFT code's and VASP's sizes differed by over a quarter at 17 of 48 sites of Ni and 12 of 44 of Ir, against 4% of all others.", "The remaining notes are on the crystal's structure and ground state.", "r²SCAN puts the magnetic metals Cr, Fe and Co too low in energy beside many of their compounds, so one that has been made can seem unstable, most of all where that element is among its competing phases."], "caution": "Some of these results are doubtful; see the notes after them.", "structure": {"cell": {"a": 6.55, "c": 5.032}, "sites": [["Co", "1a", 0, 0, 0], ["Ni", "2d", "1/3", "2/3", 0.5], ["Sb", "6k", 0.3421, 0, 0.2392]], "relaxed_in": "r²SCAN", "starting_structure": "a calculated one from the Alexandria database"}, "values": {"sites": {"Co": {"Vzz_1e21_V_per_m2": -3.03, "asymmetry": 0.0, "isotope": "59Co", "quadrupole_coupling_size_MHz": 30.8, "highest_NQR_line_MHz": 6.59}, "Ni": {"Vzz_1e21_V_per_m2": 1.17, "asymmetry": 0.0, "isotope": "61Ni", "quadrupole_coupling_size_MHz": 4.58, "highest_NQR_line_MHz": 2.29}, "Sb": {"Vzz_1e21_V_per_m2": 19.6, "asymmetry": 0.4, "Vzz_axis": "at 74° to its shortest bond (to Ni)", "isotope": "121Sb", "quadrupole_coupling_size_MHz": 257, "highest_NQR_line_MHz": 75.0}}}, "ground_state": {"method": "r²SCAN", "program": "our DFT code", "energy_above_hull_meV_per_atom": 59, "magnetic_order": "none"}, "notes_on_the_results": {"notes": ["By Löwdin's projections, Sb's p orbital along the axis of Vzz holds 1.01 electrons, and the two across it 1.16 each on average. These counts move charge from anions to cations, so they compare only between sites with like neighbours, and to about 0.03 electron. In our tests an imbalance of under 0.2 electron followed the gradient poorly.", "At Co and Ni, a coarser mesh of k-points may change the gradient by up to a quarter, or by 0.04 × 10²¹ V/m² where it is small."]}, "run_times": {"this_property": ["Our DFT code, r²SCAN single point with electric field gradients, 2 runs (9 atoms): 17 s (1,300 k-points) and 25 s (2,704 k-points) on 16 vCPUs (AMD EPYC).", "Our DFT code, r²SCAN single point (9 atoms, 640 k-points): 44 s on 4 vCPUs (AMD EPYC).", "Together these used 14 vCPU-minutes."]}}